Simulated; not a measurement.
{"formula": "Ca4InSi3", "space_group": "Pmm2", "property": "electric field gradients and quadrupole couplings", "method": {"name": "r²SCAN", "program": "dft", "known_error": "In our tests on 74 crystals, 83 quadrupole couplings of various elements lay typically 10% from the measured ones, and within 25% four times in five, though small ones can be far off."}, "notes": ["The gradients are for atoms at rest. Vzz is the tensor's principal value of largest size. A coupling is the size of eQVzz/h, for the isotope's tabulated quadrupole moment Q (Stone, IAEA, INDC(NDS)-0833, 2021). A site's number counts its element's sites in the structure's order.", "Spin–orbit coupling is left out, which can move the gradients at and beside In. In our tests it moved some heavy elements' by next to nothing, and Bi's in Bi₂Se₃ by over half."], "caution": "Some of these results are doubtful; see the notes after them.", "values": {"sites": {"Ca1": {"Vzz_1e21_V_per_m2": 0.53, "asymmetry": 0.2, "isotope": "43Ca", "quadrupole_coupling_size_MHz": 0.524, "highest_NQR_line_MHz": 0.112}, "Ca2": {"Vzz_1e21_V_per_m2": -0.67, "asymmetry": 0.32, "isotope": "43Ca", "quadrupole_coupling_size_MHz": 0.665, "highest_NQR_line_MHz": 0.141}, "Ca3": {"Vzz_1e21_V_per_m2": 0.76, "asymmetry": 0.7, "isotope": "43Ca", "quadrupole_coupling_size_MHz": 0.753, "highest_NQR_line_MHz": 0.153}, "Ca4": {"Vzz_1e21_V_per_m2": -1.7, "asymmetry": 0.24, "isotope": "43Ca", "quadrupole_coupling_size_MHz": 1.68, "highest_NQR_line_MHz": 0.358}, "In": {"Vzz_1e21_V_per_m2": -4.74, "asymmetry": 0.09, "Vzz_axis": "along c", "isotope": "115In", "quadrupole_coupling_size_MHz": 88.5, "highest_NQR_line_MHz": 14.7}, "Si1": {"Vzz_1e21_V_per_m2": 3.79, "asymmetry": 0.71}, "Si2": {"Vzz_1e21_V_per_m2": -1.17, "asymmetry": 0.33}, "Si3": {"Vzz_1e21_V_per_m2": 3.67, "asymmetry": 0.81}}}, "structure": {"cell": {"a": 4.109, "b": 4.553, "c": 10.951}, "sites": [["Ca", "1a", 0, 0, 0], ["Ca", "1b", 0, 0.5, 0.4819], ["Ca", "1c", 0.5, 0, 0.264], ["Ca", "1d", 0.5, 0.5, 0.7719], ["In", "1a", 0, 0, 0.6992], ["Si", "1b", 0, 0.5, 0.1945], ["Si", "1c", 0.5, 0, 0.5455], ["Si", "1d", 0.5, 0.5, 0.0644]], "relaxed_in": "r²SCAN", "starting_structure": "a guess, made by putting other elements into a known structure and scaling its cell"}, "ground_state": {"method": "r²SCAN", "program": "dft", "energy_above_hull_meV_per_atom": 32, "magnetic_order": "none"}, "notes_on_the_results": {"notes": ["By Löwdin's projections, In's p orbital along the axis of Vzz holds 0.92 electrons, and the two across it 0.83 each on average. These counts move charge from anions to cations, so they compare only between sites with like neighbours, and to about 0.03 electron. In our tests an imbalance of under 0.2 electron followed the gradient poorly.", "At Ca1, Ca2, Ca3, Ca4, Si1, Si2 and Si3, a coarser mesh of k-points may change the gradient by up to a quarter, or by 0.04 × 10²¹ V/m² where it is small.", "Where the asymmetry is near 1, Vzz's sign and axis say little."]}, "run_times": {"this_property": ["r²SCAN single point with electric field gradients, 2 runs (8 atoms): 11 s (880 k-points) and 18 s (1,950 k-points) on 16 vCPUs (AMD EPYC).", "r²SCAN single point (8 atoms, 432 k-points): 32 s on 4 vCPUs (AMD EPYC).", "Together these used 9.9 vCPU-minutes."]}}